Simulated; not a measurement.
{"formula": "KBa4Np3O12", "space_group": "R-3", "property": "Bader charges", "method": {"name": "r²SCAN+U (U = 1 eV on Np), with Bader's analysis of the density", "program": "our DFT code", "known_error": "In our tests on over 100 crystals, our DFT code's and VASP's mean charges of an element differed by 0.01 e in the median, and by about 0.3 e at most, in perchlorates, where our DFT code's match a calculation with all the electrons."}, "notes": ["Sites are numbered by element in the order of the structure's list, and are given only where an element's atoms differ by 0.05 e or more.", "A Bader charge is not an oxidation state: in a salt it's usually smaller, and in an alloy it also counts how the atoms share the space.", "Our own script averages the atoms' charges, and gives any maximum of the density on a bond between two like atoms of a non-metal or metalloid to those atoms.", "The values leave out spin–orbit coupling.", "The remaining notes are on the crystal's structure and ground state.", "The ground state's moments on neptunium are the spins alone, without the orbital moments that spin–orbit coupling brings. The real moments on neptunium, and their order, may be quite different, or they may vanish.", "An order of f orbitals can distort a crystal far more here than it really does.", "With spin–orbit coupling a gap in r²SCAN+U is usually too narrow, so it needn't be nearer the real one than the gap without.", "r²SCAN+U can choose the wrong magnetic order, or give one to a crystal that really has none."], "caution": "The crystal's structure or ground state is in some doubt; see the notes after the results.", "values": {"mean_charges_e": {"K": 0.82, "Ba": 1.61, "Np": 2.63, "O": -1.26}, "charges_of_unlike_sites_e": {"O1": -1.33, "O2": -1.19}, "mean_basin_volumes_Å3": {"K": 16.1, "Ba": 25.1, "Np": 15.0, "O": 15.4}}, "structure": {"cell": {"a": 12.444, "c": 7.74}, "sites": [["K", "3a", 0, 0, 0], ["Ba", "3b", 0, 0, 0.5], ["Ba", "9d", 0.5, 0, 0.5], ["Np", "9e", 0.5, 0, 0], ["O", "18f", 0.0245, 0.2617, 0.5473], ["O", "18f", 0.0613, 0.1834, 0.1968]], "relaxed_in": "r²SCAN+U (U = 1 eV on Np)", "starting_structure": "a calculated one from the Alexandria database"}, "ground_state": {"method": "r²SCAN+U", "program": "our DFT code", "energy_above_hull_meV_per_atom": 2, "magnetic_order": "ferromagnetic"}, "notes_on_the_results": {"notes": ["The remaining notes are on the crystal's structure and ground state.", "The crystal's relaxation moved far from the starting structure.", "The crystal's relaxation began in space group Im-3m with 20 atoms in the primitive cell, and didn't keep that symmetry."]}, "run_times": {"this_property": ["Our DFT code, r²SCAN+U single point with Bader charges (20 atoms, 160 k-points, spin-polarised): 78 s on 16 vCPUs (Intel Xeon)."]}}